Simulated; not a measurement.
{"material": "amorphous SiO₂/largely crystalline HfO₂ with an oxide layer of 50% Dy and 50% Gd, at 3.6×10¹⁴ cations/cm²", "family": "thinner and thicker dipole layers between amorphous silica and largely crystalline hafnia", "design": {"dopant": "Dy", "codopant": "Gd", "share": 50, "cations": 4}, "added_cations_1e14_per_cm2": {"Dy": 1.81, "Gd": 1.81}, "method": "Learned potentials made this structure. NEP89 quenched the two films, and PET-MAD relaxed them, and then, with every mass set to 25 u, melted the middle of the stack at 5000 K, held it at 3200 K for 4.5 ps, cooled it to 1400 K in 9 ps and then to 100 K, and relaxed it. r²SCAN in VASP at 420 eV (PAW, Γ point, dipole correction) then relaxed it for up to 12 steps, towards 0.12 eV/Å. Atoms tagged 0 stayed where the potentials put them, and those tagged 2 moved as one body. A threshold shift is the vacuum step of a blank, which is the same stack with a layer of HfO₂, less this stack's. The learned potential is poor for open 4f shells, so it melted Y in place of Dy, and only the DFT relaxation tells the two apart. There Dy is trivalent, with its 4f electrons held in the core, so their levels are left out of the gap. The learned potential is poor for open 4f shells, so it melted Y in place of Gd, and only the DFT relaxation tells the two apart. There Gd is trivalent, with its 4f electrons held in the core, so their levels are left out of the gap. Our DFT code has no PAW file of Eu, Gd or Yb with 4f in the core, so VASP calculated these cells. The undoped ones are our DFT code's. The blank's layer has as many cations as this one. What HSE06 adds to the blank is taken from a blank with eight. No cell was tested for whether bonds still join the silica to the hafnia.", "check_against_measurements": "At this dose the method failed its check. With La, Al and Y, mean shifts from the blank were 0.165 V off, where predicting no shift gives 0.166, though the three came out in the measured order. From the stack with no layer, which wasn't the check's zero, they were 0.05 V off. The measured values were interpolated or scaled from other doses, and the other elements and quantities are unchecked at this one. Measured with Dy alone, in other stacks: about −0.25 V from a 1 nm cap, of which an unknown share reached the interface (Van Elshocht et al., Journal of Vacuum Science and Technology B 27, 209, 2009). Measured with Gd alone, in other stacks: about −0.35 V from a cap of unknown dose, though +0.11 V without the gate's silicon overlayer (Caraveo-Frescas et al., Applied Physics Letters, 2012).", "limits": "There is no silicon channel, gate metal or fixed charge, and the layer was put at the interface by hand. The potentials have no explicit long-range electrostatics. PET-MAD's energies favour large dipoles more than r²SCAN's do, so it probably exaggerates differences between layers. The slab's free faces can set its gap. The melt's height is fixed by an assumed volume for each oxide, which the added thickness mostly repeats.", "note": "This is one small glass. Its step scatters from glass to glass by 0.6 to 1.2 V, depending on the layer, so only the mean of many is a prediction. A state's shares are of its weight inside VASP's PAW spheres, and another division would give other shares.", "caution": "Some of these results are doubtful; see the notes after them.", "zero_of_the_shifts": "The blank only adds HfO₂ to HfO₂, which should shift nothing, yet its vacuum step lies 0.21 ± 0.05 V from that of the stack with no layer, for an unknown cause. So the zero of these shifts is unsure by about that much, and those from the blank were mostly more negative than the measured ones.", "threshold_shift_of_all_cells_V": {"mean": -0.305, "standard_error": 0.072, "cells": 127, "mean_from_the_stack_with_no_layer": -0.09}, "r2SCAN": {"vacuum_step_hafnia_less_silica_eV": -2.07, "slab_gap_eV": 3.528, "highest_filled_state_shares": {"O": 0.93, "Si": 0.01, "Hf": 0.0, "Gd": 0.06, "Dy": 0.0}, "lowest_empty_state_shares": {"O": 0.16, "Si": 0.0, "Hf": 0.83, "Gd": 0.0, "Dy": 0.01}, "threshold_shift_V": 0.432, "largest_force_left_eV_per_angstrom": 0.67, "dopants": {"Dy": {"effective_coordination_number": 5.93, "oxygen_bond_angstrom": 2.265, "share_of_its_oxygens_on_Si": 0.17, "share_of_its_oxygens_on_Hf": 0.92}, "Gd": {"effective_coordination_number": 5.39, "oxygen_bond_angstrom": 2.286, "share_of_its_oxygens_on_Si": 0.75, "share_of_its_oxygens_on_Hf": 0.5}}, "Si_O_Si_bridges": 41, "oxygens_on_one_Si": 14, "O_O_bonds": 0}, "HSE06_on_that_structure": {"slab_gap_eV": 4.697}, "structure_from_the_learned_potentials": {"cell_angstrom": [10.5, 10.5, 28.0], "elements": "O O Si O Si O Si O O O O Si O Si O O Si O O O O O O Si O O O O Si O O O Si Si Si O O Si O O Si O Si O O Si Si O O Si O Si Si O Si Si O O O O O O O O O O O Si O O Si Si O O Hf Hf O O O Hf Hf O O O O Hf Hf O Hf O Hf Hf O O O O O O O Hf Hf O O O O O O O O O Hf Hf O O O Hf Hf O O Hf O Hf O O O O Hf O Hf Hf O Hf Hf O O O O O Hf O Hf O O O Gd Gd O O Dy O O Dy O O", "tags": "0000110011101101010100000011000010000101101100111010111101000110010010101112212211121221222121112122111121111221121212222122211122211222121212211111111111", "positions_angstrom": [[2.664, 7.051, 7.578], [5.564, 3.476, 8.049], [6.219, 0.589, 7.079], [2.446, 10.055, 8.989], [4.848, 2.397, 11.386], [7.558, 10.097, 10.634], [6.163, 3.412, 6.549], [1.375, 8.033, 5.545], [1.55, 9.532, 13.044], [6.561, 6.929, 10.079], [10.208, 8.039, 12.049], [8.824, 4.387, 7.367], [4.985, 8.816, 11.607], [7.734, 9.933, 12.268], [7.292, 1.156, 8.191], [0.341, 5.569, 11.499], [5.41, 6.345, 6.055], [3.956, 7.148, 9.903], [6.736, 7.254, 5.746], [0.439, 10.001, 10.488], [0.376, 8.959, 7.797], [8.032, 5.595, 8.047], [9.531, 3.603, 8.607], [0.558, 3.048, 8.629], [3.46, 4.846, 8.628], [6.916, 9.828, 6.345], [7.012, 0.638, 13.051], [5.657, 1.332, 10.452], [0.179, 8.973, 6.198], [4.008, 6.889, 5.361], [3.392, 2.081, 8.65], [5.607, 4.732, 5.732], [0.876, 5.012, 12.951], [7.649, 8.38, 6.537], [3.836, 6.4, 8.505], [9.908, 4.815, 6.226], [5.872, 1.86, 6.082], [0.224, 9.586, 12.064], [5.21, 6.528, 7.654], [1.156, 7.649, 9.898], [1.799, 2.614, 11.597], [7.77, 8.082, 8.147], [5.218, 7.349, 10.883], [9.155, 6.806, 9.998], [9.162, 8.438, 5.899], [3.307, 0.58, 8.027], [7.838, 6.813, 9.102], [5.562, 6.889, 19.082], [3.273, 1.767, 11.58], [0.934, 4.253, 6.121], [1.328, 6.31, 13.824], [4.21, 3.451, 8.913], [7.235, 1.084, 9.918], [5.221, 6.383, 12.199], [1.104, 9.156, 9.239], [6.703, 5.188, 15.707], [0.987, 2.714, 5.499], [4.602, 3.683, 10.472], [1.383, 4.032, 7.65], [1.86, 5.415, 5.488], [4.829, 0.07, 7.775], [1.233, 2.979, 10.099], [8.194, 2.126, 10.662], [2.594, 0.757, 6.572], [7.766, 3.491, 6.567], [0.752, 1.661, 12.317], [0.278, 0.039, 5.692], [2.464, 6.873, 5.958], [6.082, 3.84, 15.137], [0.528, 1.597, 7.881], [10.49, 6.991, 10.852], [1.073, 1.298, 6.351], [3.495, 4.866, 17.206], [0.463, 2.011, 16.674], [7.145, 5.088, 18.877], [2.411, 8.654, 22.218], [0.941, 8.657, 20.824], [5.562, 3.381, 19.066], [8.911, 8.665, 20.617], [2.413, 1.652, 22.217], [9.646, 6.648, 17.036], [5.411, 10.425, 18.942], [7.944, 3.368, 18.23], [1.265, 10.405, 22.639], [0.428, 8.054, 16.326], [2.412, 5.15, 22.215], [10.329, 3.403, 21.102], [7.894, 10.325, 18.298], [7.666, 5.156, 22.202], [3.71, 6.903, 22.588], [5.075, 6.905, 21.112], [1.427, 8.625, 18.114], [3.709, 10.403, 22.593], [5.878, 1.649, 16.895], [5.511, 8.61, 17.03], [0.751, 10.35, 18.887], [8.912, 1.655, 20.62], [8.316, 5.353, 15.923], [0.944, 5.153, 20.819], [5.073, 10.404, 21.115], [1.248, 1.804, 18.4], [3.199, 1.37, 17.309], [2.692, 9.308, 16.628], [2.693, 3.187, 18.863], [3.658, 8.658, 20.632], [8.262, 2.282, 14.639], [7.992, 6.915, 18.246], [2.797, 7.18, 18.435], [5.382, 2.64, 12.852], [6.187, 8.656, 20.819], [5.076, 3.404, 21.112], [4.416, 10.416, 16.702], [0.158, 3.378, 19.077], [6.189, 1.653, 20.825], [6.025, 5.269, 17.208], [10.33, 6.905, 21.101], [4.365, 6.712, 17.27], [8.962, 6.908, 22.57], [6.519, 10.402, 22.637], [7.664, 8.656, 22.204], [8.915, 5.156, 20.617], [6.716, 8.731, 18.659], [1.265, 3.405, 22.639], [8.96, 10.407, 22.58], [3.661, 1.651, 20.631], [3.851, 8.58, 14.01], [2.032, 7.912, 14.789], [10.239, 4.079, 13.665], [7.667, 1.653, 22.208], [10.327, 10.407, 21.105], [3.709, 3.4, 22.588], [5.605, 7.697, 13.558], [7.003, 1.564, 18.632], [6.189, 5.156, 20.818], [6.52, 3.408, 22.633], [1.268, 6.902, 22.633], [4.722, 0.497, 14.784], [8.96, 3.406, 22.573], [6.282, 1.928, 14.505], [3.661, 5.15, 20.632], [4.216, 3.112, 17.618], [0.943, 1.656, 20.823], [6.521, 6.906, 22.632], [6.141, 6.541, 15.046], [9.17, 2.19, 12.594], [3.671, 10.245, 12.709], [2.065, 3.977, 12.451], [0.145, 7.046, 18.81], [9.709, 3.458, 15.833], [7.312, 8.543, 12.962], [3.288, 6.815, 15.65], [1.707, 5.108, 18.619], [9.35, 10.335, 12.602], [0.299, 5.136, 16.878]]}, "structure_after_r2SCAN": {"cell_angstrom": [10.5, 10.5, 28.0], "elements": "O O Si O Si O Si O O O O Si O Si O O Si O O O O O O Si O O O O Si O O O Si Si Si O O Si O O Si O Si O O Si Si O O Si O Si Si O Si Si O O O O O O O O O O O Si O O Si Si O O Hf Hf O O O Hf Hf O O O O Hf Hf O Hf O Hf Hf O O O O O O O Hf Hf O O O O O O O O O Hf Hf O O O Hf Hf O O Hf O Hf O O O O Hf O Hf Hf O Hf Hf O O O O O Hf O Hf O O O Gd Gd O O Dy O O Dy O O", "tags": "0000110011101101010100000011000010000101101100111010111101000110010010101112212211121221222121112122111121111221121212222122211122211222121212211111111111", "positions_angstrom": [[2.664, 7.051, 7.578], [5.564, 3.476, 8.049], [6.219, 0.589, 7.079], [2.446, 10.055, 8.989], [4.784, 2.228, 11.288], [7.655, 9.994, 10.514], [6.163, 3.412, 6.549], [1.375, 8.033, 5.545], [1.626, 9.384, 13.04], [6.617, 6.875, 10.094], [10.333, 7.892, 12.048], [8.824, 4.387, 7.367], [5.129, 8.843, 11.532], [7.84, 9.826, 12.141], [7.292, 1.156, 8.191], [0.366, 5.431, 11.429], [5.41, 6.345, 6.055], [4.002, 7.151, 9.898], [6.736, 7.254, 5.746], [0.463, 9.884, 10.478], [0.376, 8.959, 7.797], [8.032, 5.595, 8.047], [9.531, 3.603, 8.607], [0.558, 3.048, 8.629], [3.46, 4.846, 8.628], [6.916, 9.828, 6.345], [7.211, 0.672, 12.773], [5.716, 1.246, 10.394], [0.179, 8.973, 6.198], [4.008, 6.889, 5.361], [3.392, 2.081, 8.65], [5.607, 4.732, 5.732], [0.925, 4.821, 12.852], [7.649, 8.38, 6.537], [3.836, 6.4, 8.505], [9.908, 4.815, 6.226], [5.872, 1.86, 6.082], [0.317, 9.459, 12.054], [5.21, 6.528, 7.654], [1.222, 7.566, 9.847], [1.806, 2.446, 11.51], [7.77, 8.082, 8.147], [5.278, 7.356, 10.863], [9.212, 6.802, 9.969], [9.162, 8.438, 5.899], [3.307, 0.58, 8.027], [7.877, 6.809, 9.098], [5.866, 6.41, 18.547], [3.203, 1.601, 11.22], [0.934, 4.253, 6.121], [1.397, 6.115, 13.721], [4.21, 3.451, 8.913], [7.293, 1.017, 9.873], [5.227, 6.41, 12.194], [1.142, 9.092, 9.219], [7.016, 4.871, 15.186], [0.987, 2.714, 5.499], [4.652, 3.611, 10.491], [1.383, 4.032, 7.65], [1.86, 5.415, 5.488], [4.829, 0.07, 7.775], [1.148, 2.932, 10.106], [8.281, 2.042, 10.588], [2.594, 0.757, 6.572], [7.766, 3.491, 6.567], [0.85, 1.435, 12.283], [0.278, 0.039, 5.692], [2.464, 6.873, 5.958], [6.546, 3.636, 14.327], [0.528, 1.597, 7.881], [10.57, 6.884, 10.806], [1.073, 1.298, 6.351], [3.704, 4.469, 16.623], [0.837, 1.521, 16.231], [7.375, 4.722, 18.323], [2.713, 8.232, 21.683], [1.243, 8.235, 20.289], [5.88, 2.994, 18.592], [9.213, 8.243, 20.082], [2.715, 1.23, 21.682], [9.943, 6.318, 16.584], [5.654, 10.031, 18.447], [8.257, 2.978, 17.736], [1.567, 9.983, 22.103], [0.718, 7.782, 16.058], [2.714, 4.728, 21.68], [10.631, 2.981, 20.567], [8.104, 9.95, 17.805], [7.968, 4.734, 21.667], [4.012, 6.481, 22.052], [5.377, 6.483, 20.577], [1.728, 8.196, 17.849], [4.011, 9.981, 22.058], [6.124, 1.414, 16.511], [5.798, 8.202, 16.587], [0.987, 9.968, 18.482], [9.214, 1.233, 20.085], [8.581, 5.046, 15.605], [1.246, 4.731, 20.284], [5.375, 9.982, 20.579], [1.63, 1.362, 17.936], [3.495, 1.043, 16.84], [2.988, 8.955, 16.444], [3.008, 2.832, 18.425], [3.96, 8.236, 20.097], [8.458, 1.853, 14.675], [8.252, 6.561, 17.778], [3.089, 6.71, 17.913], [4.976, 1.98, 12.886], [6.489, 8.234, 20.283], [5.378, 2.982, 20.576], [4.707, 10.001, 16.449], [0.449, 2.931, 18.524], [6.491, 1.231, 20.29], [6.235, 4.67, 16.655], [10.632, 6.483, 20.565], [4.636, 6.265, 16.71], [9.264, 6.486, 22.035], [6.821, 9.98, 22.101], [7.966, 8.234, 21.668], [9.217, 4.734, 20.082], [7.032, 8.287, 18.151], [1.567, 2.983, 22.103], [9.262, 9.985, 22.045], [3.963, 1.229, 20.096], [3.86, 8.554, 13.781], [2.193, 7.735, 14.504], [10.318, 3.879, 13.594], [7.969, 1.231, 21.672], [10.629, 9.985, 20.57], [4.011, 2.978, 22.052], [5.634, 7.665, 13.584], [7.304, 1.22, 18.18], [6.491, 4.734, 20.282], [6.822, 2.986, 22.098], [1.57, 6.48, 22.098], [5.218, -0.06, 14.604], [9.262, 2.984, 22.038], [6.508, 1.603, 14.341], [3.963, 4.728, 20.096], [4.484, 2.784, 17.164], [1.245, 1.234, 20.288], [6.823, 6.484, 22.096], [6.4, 6.29, 14.805], [9.279, 2.086, 12.52], [3.857, 10.309, 12.616], [2.124, 3.796, 12.371], [0.405, 6.622, 18.399], [9.896, 2.994, 15.842], [7.334, 8.526, 12.947], [3.711, 6.601, 15.077], [1.988, 4.709, 18.103], [9.429, 10.176, 12.556], [0.568, 4.808, 16.452]]}, "notes_on_the_results": {"known_limit": "Where our DFT code holds a lanthanide's 4f shell in the core, it uses pslibrary's PAW files with an added f projector. That projector was set by agreement with VASP, so a repeat in VASP isn't wholly independent. "}, "run_times": ["melt and quench of 2 cells with the learned potential PET-MAD, 64 runs (154 atoms): 1,922 to 4,210 s each on 4 vCPUs (AMD EPYC, Intel Xeon).", "r²SCAN relaxation in VASP, 128 runs (154 atoms): 624 to 10,352 s each on 16 vCPUs (AMD EPYC, Intel Xeon).", "HSE06 single point in VASP, 4 runs (154 atoms): 999 to 1,909 s each on 16 vCPUs (AMD EPYC, Intel Xeon)."]}